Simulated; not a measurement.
{"step": "CH2CH* → CH2* + CH*", "face": "CsCl-type RuSi(110)", "about": "Part of a network of reactions for the thermal atomic layer deposition of RuSi on itself. The slab was cut from the crystal at rev-vdW-DF2's lattice (a = 2.931 Å), and is 6.3 Å thick, with its lowest 50% of atoms held and Ru and Si outermost. In rev-vdW-DF2 it had the lowest surface energy of 8 endings of 5 low-index faces that aren't polar, each in its smallest cell, at chemical potentials midway between those of the film's equilibria with its two neighbouring solids. In rev-vdW-DF2's tests of this slab with Cl, CO and an adatom, a finer k-mesh than the energies' moved an energy of adsorption by up to 0.03 eV (1.5%), a wider cell (where the site was the same) by 0.02 eV (1.1%), and more held layers by 0.04 eV (2.2%), where the percentages are of those energies' mean size. The film is taken to be this form of the crystal, though it may grow in another, or be amorphous.", "method": "Plane-wave PAW DFT in our DFT code. rev-vdW-DF2 made the structures and vibrations, from starts that learned potentials proposed, and r²SCAN+rVV10, optB88-vdW and RPBE are single points on those structures. optB88-vdW is close kin to rev-vdW-DF2, so their agreement shows little, and RPBE has no dispersion, so it binds large fragments too weakly. A star marks what is adsorbed. Each fragment is alone in its cell on a clean face, where a film that grows is crowded and rough. Energies are electronic, with no zero-point energy unless they say so. The slab is Ru32Si32, with its lowest 32 atoms held, in a cell of 0.97 nm² by 22.5 Å, with a dipole correction. Its k-mesh is 2×2 shifted for structures and 3×3 for energies, which are extrapolated from a Gaussian smearing of 0.2 eV. Each energy had a search for lower electronic states. rev-vdW-DF2's also tested for a magnet, and the other methods have spin only where it found one. Wavenumbers are with the slab held still, so by the reduced mass the stretch of a bond to one of its atoms is too low, by up to about half where that atom is much the lighter. Reactants and products are each at their lowest found, and apart, from runs that aren't among those timed here. Atoms count as bonded within 1.22 times the sum of their covalent radii plus 0.1 Å, and hollows of different stacking aren't told apart.", "search": "The learned potential PET-MAD began 18 scans and 40 guesses with the bonds half made, and refined the lowest, which it also tried at 24 other places. Another learned potential climbed from 32 copies of the lowest tops. DFT tried 1 of the lowest paths, and a lower one may exist. Moves between sites and conformers are taken to be faster than the step. One calculator jumped between all these structures, which is the likely cause of any warning on its trajectory's energy.", "known_errors": ["Against 15 barriers of small molecules on Ru, Rh, Ir and NiAl, derived from measurements (three are those of functionals that match molecular beams, one of them RPBE), the mean absolute error was 0.41 eV (46% of the mean size) in rev-vdW-DF2, 0.50 (55%) in r²SCAN+rVV10, 0.35 (39%) in optB88-vdW and 0.16 (18%) in RPBE. On average rev-vdW-DF2 put the 7 from the gas 0.56 eV (77%) too low, the 5 splittings on the surface 0.29 eV (31%) too low and the 3 recombinations 0.28 eV (22%) too high. In rev-vdW-DF2, 29 differences between them of over 0.2 eV (0.87 on average) were 58% off, and 86% had the right sign. So rev-vdW-DF2 missed our pass mark (0.2 eV and 25%, with differences under 50% off and 85% right in sign). RPBE met it. Trends between faces are barely tested. No measured case had a halogen, a precursor or a large ligand, or was on Mo or a silicide.", "A random 162 steps were searched again on PET-MAD alone, about three times as hard and from another seed. In rev-vdW-DF2 its top was over 0.1 eV lower (about 14% of a typical barrier) in 24, and that much higher in 11. Only 10 of the lower ones were converged saddles that lead to the products, and those were at most 0.5 eV lower.", "As a test of the program alone, VASP made r²SCAN+rVV10 single points on the same structures for 1099 steps of smaller fragments without spin. Its barriers differed from our DFT code's by a mean 0.004 eV (0.6% of their mean size), and by at most 0.03."], "outcome": "The top is a saddle that was converged on DFT's forces, with a negative curvature along its mode. DFT relaxations from its two sides gave the structures before and after it. Those could stop at 0.05 eV/Å, so either may be a shelf and no true minimum.", "top_above_the_reactants_eV": {"rev-vdW-DF2": 1.56, "r²SCAN+rVV10": 1.63, "optB88-vdW": 1.56, "RPBE": 1.62, "range": "0.07 eV, 4% of their mean size (0.07 eV without RPBE)"}, "reaction_energy_eV": {"rev-vdW-DF2": 0.91, "r²SCAN+rVV10": 0.94, "optB88-vdW": 0.9, "RPBE": 1.07, "range": "0.17 eV, 18% of their mean size (0.04 eV without RPBE)", "signs": "agree"}, "rates": {"about": "By transition-state theory, at kT/h over the highest in free energy of the top and the two sides, with no tunnelling, diffusion or count of equivalent paths. Where two fragments meet, a constant is per site, and is to be multiplied by both coverages. The adsorbate's atoms vibrate harmonically on a rigid slab, with imaginary modes and those under 50 cm⁻¹ raised to that, which understates the entropy of what is loosely bound.", "°C": [200, 300, 400], "forward": {"rev-vdW-DF2_zero_point_change_to_the_top_eV": -0.06, "rev-vdW-DF2_prefactor_over_the_top_at_300_°C_per_s": "6.1e+12", "log10_rate_constant_per_s": {"rev-vdW-DF2": [-3.2, -0.4, 1.6], "r²SCAN+rVV10": [-4.0, -1.0, 1.1], "optB88-vdW": [-3.3, -0.4, 1.6], "RPBE": [-3.8, -0.9, 1.2], "range": [0.8, 0.6, 0.5], "range_without_RPBE": [0.8, 0.6, 0.5]}}, "backward": {"rev-vdW-DF2_zero_point_change_to_the_top_eV": 0.04, "rev-vdW-DF2_prefactor_over_the_top_at_300_°C_per_s": "6.6e+12", "log10_rate_constant_per_s": {"rev-vdW-DF2": [5.4, 6.7, 7.6], "r²SCAN+rVV10": [5.0, 6.4, 7.4], "optB88-vdW": [5.3, 6.6, 7.6], "RPBE": [6.6, 7.7, 8.5], "range": [1.6, 1.3, 1.1], "range_without_RPBE": [0.4, 0.3, 0.2]}}}, "in_rev-vdW-DF2": {"apart": {"CH2CH*": "C to 2 Ru and 1 Si; H to 1 Ru; C to 1 Ru", "CH2*": "C to 2 Ru and 1 Si; H to 1 Ru", "CH*": "C to 2 Ru and 1 Si"}, "along_the_path": {"before": {"eV_against_the_top_on_the_structures_mesh": -1.55, "parting_C1–C3_Å": 1.42, "bonded": "C to 2 Ru and 1 Si; H to 1 Ru; C to 1 Ru"}, "top": {"eV_against_the_top_on_the_structures_mesh": 0.0, "parting_C1–C3_Å": 1.97, "bonded": "C to 2 Ru and 1 Si; C to 1 Ru and 1 Si"}, "after": {"eV_against_the_top_on_the_structures_mesh": -0.8, "parting_C1–C3_Å": 2.8, "bonded": "C to 2 Ru and 1 Si (×2); H to 1 Ru"}}, "at_the_top": {"bonds_to_the_slab_Å": {"C1–Si(s)": [1.85], "C1–Ru(s)": [2.06, 2.28], "C3–Si(s)": [1.96], "C3–Ru(s)": [2.22]}, "own_bonds_Å": {"C1–H2": 1.1, "C3–H4": 1.1, "C3–H5": 1.1}, "bader_charge_e": -1.56, "bader_charges_e": {"C1": -1.0, "H2": 0.07, "C3": -0.76, "H4": 0.05, "H5": 0.08}, "work_function_eV": {"clean": 5.14, "with_it": 4.66}, "d_band_centre_of_the_bonded_atoms_when_clean_eV": -1.33, "largest_move_of_a_slab_atom_Å": 0.29, "wavenumbers_cm-1": "458i 261 325 490 507 559 607 779 822 870 918 1317 2960 3025 3031", "structure_Å": "C1 0.00 0.00 1.12; H2 0.37 0.23 2.13; C3 -1.33 -1.39 1.57; H4 -1.07 -2.24 2.23; H5 -1.74 -0.58 2.18; Si(s) -1.04 1.04 0.00; Ru(s) 1.77 0.74 -0.12; Ru(s) 0.14 -1.68 -0.07; Si(s) -2.59 -1.54 0.08"}}, "run_times": ["a search for a fragment's poses with the learned potential PET-MAD (69 atoms): 147 s on 16 vCPUs (AMD EPYC).", "a search for a step's saddles with the learned potential PET-MAD (69 atoms): 249 s on 16 vCPUs (AMD EPYC).", "rev-vdW-DF2 search for a saddle and its ends in our DFT code, with the learned potential PET-MAD choosing the steps (69 atoms): 206 s on 16 vCPUs (AMD EPYC).", "rev-vdW-DF2 relaxation of a slab in our DFT code (64 atoms): 22 s on 16 vCPUs (AMD EPYC).", "rev-vdW-DF2 single point on a slab in our DFT code, with a search for lower electronic states, 3 runs (64 to 69 atoms): 13 to 161 s each on 16 vCPUs (AMD EPYC).", "r²SCAN+rVV10 single point on a slab in our DFT code, with a search for lower electronic states, 2 runs (64 to 69 atoms): 57 to 116 s each on 16 vCPUs (AMD EPYC).", "optB88-vdW single point on a slab in our DFT code, with a search for lower electronic states, 2 runs (64 to 69 atoms): 25 to 27 s each on 16 vCPUs (AMD EPYC).", "RPBE single point on a slab in our DFT code, with a search for lower electronic states, 2 runs (64 to 69 atoms): 15 to 28 s each on 16 vCPUs (AMD EPYC).", "searches for saddles and their ends with a learned potential, and not DFT (69 atoms): 20 s on one shared H100.", "rev-vdW-DF2 force constants of an adsorbate by finite differences in our DFT code (69 atoms): 387 s on 16 vCPUs (AMD EPYC)."]}